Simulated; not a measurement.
{"formula": "HfVP", "space_group": "Pnma", "property": "electric field gradients and quadrupole couplings", "method": {"name": "r²SCAN", "program": "dft", "known_error": "In our tests on 74 crystals, 83 quadrupole couplings of various elements lay typically 10% from the measured ones, and within 25% four times in five, though small ones can be far off."}, "notes": ["The gradients are for atoms at rest. Vzz is the tensor's principal value of largest size. A coupling is the size of eQVzz/h, for the isotope's tabulated quadrupole moment Q (Stone, IAEA, INDC(NDS)-0833, 2021).", "Spin–orbit coupling is left out, which can move the gradients at and beside Hf. In our tests it moved some heavy elements' by next to nothing, and Bi's in Bi₂Se₃ by over half."], "caution": "Some of these results are doubtful; see the notes after them.", "structure": {"cell": {"a": 6.556, "b": 3.468, "c": 7.838}, "sites": [["Hf", "4c", 0.0411, 0.25, 0.1684], ["V", "4c", 0.13, 0.25, 0.5577], ["P", "4c", 0.2601, 0.25, 0.8619]], "relaxed_in": "r²SCAN", "starting_structure": "a calculated one from the Materials Project"}, "values": {"sites": {"Hf": {"Vzz_1e21_V_per_m2": 4.45, "asymmetry": 0.98, "isotope": "177Hf", "quadrupole_coupling_size_MHz": 363, "highest_NQR_line_MHz": 69.7}, "V": {"Vzz_1e21_V_per_m2": -2.93, "asymmetry": 0.06, "Vzz_axis": "at 88° to its shortest bond (to P)", "isotope": "51V", "quadrupole_coupling_size_MHz": 3.69, "highest_NQR_line_MHz": 0.79}, "P": {"Vzz_1e21_V_per_m2": -1.32, "asymmetry": 0.93}}}, "ground_state": {"method": "r²SCAN", "program": "dft", "energy_above_hull_meV_per_atom": 0, "magnetic_order": "none"}, "notes_on_the_results": {"notes": ["Among the atoms of V, Vzz lies along 2 different directions.", "By Löwdin's projections, V's d orbitals hold 4.08 electrons, and dxy + dx²−y² − (dxz + dyz)/2 − dz² is −0.11, with z along the axis of Vzz. These counts move charge from anions to cations, so they compare only between sites with like neighbours, and to about 0.03 electron. A positive imbalance makes Vzz more positive, but uneven p orbitals, which aren't counted, often outweigh it.", "At Hf and P, a coarser mesh of k-points may change the gradient by up to a quarter, or by 0.04 × 10²¹ V/m² where it is small.", "Where the asymmetry is near 1, Vzz's sign and axis say little."]}, "run_times": {"this_property": ["r²SCAN single point with electric field gradients (12 atoms, 1,092 k-points): 19 s on 16 vCPUs (AMD EPYC).", "r²SCAN single point with electric field gradients (12 atoms, 480 k-points): 27 s on 4 vCPUs (AMD EPYC).", "r²SCAN single point (12 atoms, 480 k-points): 53 s on 4 vCPUs (AMD EPYC).", "Together these used 10 vCPU-minutes."]}}